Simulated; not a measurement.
{"formula": "BaSr2(PO4)2", "space_group": "R-3m", "property": "Seebeck coefficient against doping and temperature", "of": {"carriers": "holes"}, "method": {"name": "Boltzmann equation at a constant relaxation time, on HSE06's bands with spin–orbit coupling, as our own script fitted them to its levels and r²SCAN's", "program": "The DFT code and BoltzTraP2 26.3.1", "known_error": "In our only tests with gaps over 1 eV in r²SCAN, on three oxides and TiCoSb, whose gaps reach 2.2 eV, it fell short of all 14 measured coefficients, typically by a third."}, "notes": ["BoltzTraP2 interpolated the bands from 96 k-points that symmetry leaves distinct, and misses further points near the edges by about 3 meV.", "Each mass is that of one parabolic band with as many holes and the same conductivity or Seebeck coefficient.", "The values without an axis are for grains of all orientations side by side.", "While one sign of carrier conducts, the coefficient depends on how the relaxation time changes with energy, and not on its length. The second set of values has scattering in proportion to the density of states, which in doped crystals missed measurements by more, nearly always falling short, and sometimes had the wrong sign.", "Doping only moves the Fermi level in the static crystal's bands, which is crude at 10²¹ per cm³. Phonon drag and polarons are left out, and whether the crystal can be so doped or so heated isn't calculated.", "The remaining notes are on the crystal's structure and ground state.", "The gap in r²SCAN is typically 20 to 30% too narrow, by our tests."], "caution": "Some of these results are doubtful; see the notes after them.", "structure": {"cell": {"a": 5.448, "c": 20.258}, "sites": [["Ba", "3a", 0, 0, 0], ["Sr", "6c", 0, 0, 0.208], ["P", "6c", 0, 0, 0.4101], ["O", "6c", 0, 0, 0.3341], ["O", "18h", 0.1541, 0.8459, 0.5636]], "relaxed_in": "r²SCAN", "starting_structure": "a calculated one from the Materials Project"}, "values": {"net_doping_per_cm3": [1e+18, 1e+19, 1e+20, 1e+21], "seebeck_coefficient_microvolt_per_K": {"300 K": [780, 582, 386, 199], "600 K": [841, 643, 445, 246], "900 K": [868, 669, 471, 272]}, "seebeck_coefficient_with_scattering_by_density_of_states_microvolt_per_K": {"300 K": [666, 468, 276, 127], "600 K": [798, 600, 403, 216], "900 K": [847, 649, 451, 256]}, "seebeck_coefficient_by_axis_microvolt_per_K": {"a": {"300 K": [798, 600, 402, 208], "600 K": [847, 649, 450, 251], "900 K": [875, 677, 478, 279]}, "c": {"300 K": [762, 564, 368, 189], "600 K": [834, 636, 438, 240], "900 K": [858, 659, 461, 261]}}, "conductivity_over_relaxation_time_1e18_per_ohm_m_s": {"300 K": [0.006, 0.06, 0.59, 5.4], "600 K": [0.0044, 0.044, 0.44, 4.2], "900 K": [0.0035, 0.035, 0.35, 3.4]}, "conductivity_over_relaxation_time_by_axis_1e18_per_ohm_m_s": {"a": {"300 K": [0.0046, 0.046, 0.46, 4.4], "600 K": [0.0036, 0.036, 0.36, 3.5], "900 K": [0.003, 0.03, 0.3, 2.9]}, "c": {"300 K": [0.0089, 0.089, 0.87, 7.4], "600 K": [0.0059, 0.059, 0.59, 5.5], "900 K": [0.0045, 0.045, 0.45, 4.3]}}, "fermi_level_below_the_valence_band_top_eV": {"300 K": [-0.16, -0.1, -0.04, 0.03], "600 K": [-0.39, -0.27, -0.15, -0.03], "900 K": [-0.64, -0.46, -0.28, -0.09]}, "conductivity_mass_in_electron_masses": {"300 K": [4.7, 4.7, 4.7, 5.2], "600 K": [6.4, 6.4, 6.5, 6.7], "900 K": [8.1, 8.1, 8.1, 8.4]}, "seebeck_mass_in_electron_masses": {"300 K": [9.2, 9.2, 9.3, 9.5], "600 K": [7.4, 7.4, 7.4, 7.1], "900 K": [6.0, 6.0, 6.0, 5.8]}, "highest_power_factor_over_relaxation_time_1e10_W_per_m_K2_s": {"300 K": 22, "600 K": 25, "900 K": 25}, "doping_at_that_power_factor_per_cm3": {"300 K": 1e+21, "600 K": 1e+21, "900 K": 1e+21}, "seebeck_coefficient_at_that_power_factor_microvolt_per_K": {"300 K": 199, "600 K": 246, "900 K": 272}, "gap_of_these_bands_eV": 7.36}, "ground_state": {"method": "r²SCAN", "program": "dft", "energy_above_hull_meV_per_atom": 13, "magnetic_order": "none"}, "notes_on_the_results": {"notes": ["The bands are r²SCAN's, corrected by a fit to HSE06's own levels at 46 k-points. Near the edges the fit misses a point that is left out of it by about 4 meV, on average.", "The bands have a gap of 7.36 eV, against a gap of 6.38 eV in r²SCAN with spin–orbit coupling.", "Within 0.3 eV of their top, the valence bands have maxima at the zone-boundary point k = (0, 0, 1.5) (one valley), at the zone-boundary point k = (0, 0, 1.5) (one valley, 0.02 eV lower), at a point near k = (0.35, 0.35, 0) (2 valleys, 0.05 eV lower), at a point near k = (0.36, 0, 1.04) (6 valleys, 0.16 eV lower) and further off at other points. Here k is in the reciprocal axes of the conventional cell. Valleys with a barrier of under 15 meV between them count as one.", "The highest power factor is sought among the dopings of 10¹⁷ to 10²¹ per cm³ that give the coefficient the carriers' own sign, and leave the Fermi level within 0.5 eV of the gap. At 300, 600 and 900 K it is still rising at one of those limits."]}, "run_times": {"this_property": ["r²SCAN+SOC single point with band energies, 5 runs (13 atoms, 108 k-points): from 10 s (bands at 21 k-points) to 25 s (bands at 89 k-points) on 16 vCPUs (Intel Xeon), summing to 78 s.", "Gaussian-process model of a hybrid's correction to the bands, 3 runs: 1 to 2 s each on 4 vCPUs (AMD EPYC), summing to 5 s.", "HSE06+SOC single point with band energies, 2 runs (13 atoms, 25 k-points, light settings): 84 s (bands at 23 k-points) and 2.5 min (bands at 18 k-points) on 16 vCPUs.", "BoltzTraP2, band interpolation and Boltzmann transport (13 atoms, 14 bands, 96 irreducible k-points): 7 s on 4 vCPUs (AMD EPYC).", "BoltzTraP2, band interpolation and search for valleys (13 atoms, 14 bands, 96 irreducible k-points): 3 s on 4 vCPUs (AMD EPYC).", "Together these used 84 vCPU-minutes."]}}